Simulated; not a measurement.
{"material": "amorphous Zr₀.₉Mg₀.₁O₁.₉ on 4H-SiC", "family": "amorphous insulators on GaN and silicon carbide", "design": {"channel": "4H-SiC", "host": "Zr", "guest": "Mg", "share": 0.1, "nitrogen": 0}, "what": "one cell of amorphous Zr₀.₉Mg₀.₁O₁.₉", "formula": "Mg4Zr32O68", "method": "Quenched from the melt with the learned potential PET-MAD, which also gave the vibrations, and relaxed with its cell in r²SCAN (our DFT code). The gap with vibrations is from one snapshot, so its difference from the gap at rest is noisy. A gap is at Γ. It passes over one filled level for every 20 anions, and up to as many empty ones that are spread over fewer than ten atoms. The optical permittivity is from r²SCAN in VASP.", "check_against_measurements": {"summary": "Barriers for holes were compared with 18 photoemission values from three groups, mostly of simple oxides on GaN. A change of insulator within one group's values was 0.63 eV off, against 1.03 eV for predicting no change, but among the metal oxides alone it was hardly better than predicting no change. Barriers for electrons failed the same check (1.6 eV off, no better than no change), and oxynitrides, the interface's own dipole and the other properties are unchecked.", "properties": {"barrier for holes": {"bar": "missed, with an error in a change of 0.63 eV, where 0.5 was allowed and predicting no change gives 1.03", "least_change_taken_as_resolved": "0.65 eV"}}, "failed": {"barrier for electrons": "an error in a change of 1.63 eV, against a bar of 0.50 and 1.60 for predicting no change"}}, "known_limit": "Against 12 measured cases on GaN and SiC, ten of this method's conduction edges were within about 0.8 eV, as often high as low. MgO's was about 3 eV too low, and that of an oxide of Al and Ti 1.5 eV too high. So a change in the barrier for electrons between insulators was no better than predicting none.", "caveats": ["By our own rule, a cell is partly crystallised if its cations' strongest Bragg peak is over half a perfect crystal's. Glassy ones have 0.15 to 0.4 of it, and some lie between.", "The hybrid's gaps of these glasses can miss those of real films by about 2 eV either way. Silica's is 9.9 eV against a measured 8.9 (Afanas'ev and Stesmans, 2000), and MgO's barriers on GaN are 2.3 eV for holes and 0.1 for electrons, against a measured 1.2 and 2.8 (Supardan and colleagues, 2019)."], "quench_ps": 14.4, "partly_crystallised": false, "density_g_cm3": 5.219, "optical_permittivity_zz": 4.504, "gap_ev": {"r2scan": 4.281, "hse06": 5.37, "dielectric_dependent_pbe0": 5.868, "dielectric_dependent_pbe0_with_vibrations": 5.436}, "cations": {"Mg": {"anions_around": 5.25, "median_bond_angstrom": 2.07}, "Zr": {"anions_around": 6.656, "median_bond_angstrom": 2.136}}, "largest_force_left_ev_angstrom": 0.021, "structure_from_learned_potential": {"lattice_angstrom": [[11.052, 0.0, 0.0], [0.0, 11.052, 0.0], [0.0, 0.0, 11.052]], "sites_fractional": [["Mg", 0.8336, 0.4869, 0.9611], ["Zr", 0.2318, 0.4535, 0.3772], ["O", 0.3033, 0.954, 0.7225], ["O", 0.87, 0.814, 0.8834], ["O", 0.5432, 0.6321, 0.5104], ["O", 0.4711, 0.5668, 0.0555], ["O", 0.1828, 0.2825, 0.3214], ["Zr", 0.0466, 0.781, 0.9403], ["O", 0.6999, 0.9036, 0.4699], ["Zr", 0.4922, 0.2189, 0.2719], ["Mg", 0.8868, 0.993, 0.8351], ["O", 0.0728, 0.9483, 0.842], ["Zr", 0.131, 0.6506, 0.2013], ["Zr", 0.2634, 0.9637, 0.1479], ["Mg", 0.6084, 0.1939, 0.5732], ["Zr", 0.9283, 0.2308, 0.0388], ["O", 0.3159, 0.1897, 0.8116], ["O", 0.9877, 0.4032, 0.031], ["O", 0.7397, 0.5617, 0.1007], ["O", 0.1006, 0.3365, 0.7865], ["O", 0.4093, 0.4044, 0.688], ["Zr", 0.7408, 0.4282, 0.6878], ["Zr", 0.4336, 0.0313, 0.8449], ["O", 0.4957, 0.1068, 0.4307], ["Zr", 0.767, 0.7132, 0.1868], ["O", 0.7095, 0.7752, 0.6889], ["O", 0.9695, 0.1621, 0.4868], ["Zr", 0.1812, 0.601, 0.6359], ["O", 0.6261, 0.7793, 0.0546], ["O", 0.3234, 0.6481, 0.2752], ["O", 0.5699, 0.9091, 0.8796], ["O", 0.2837, 0.1935, 0.5342], ["O", 0.2945, 0.0228, 0.9727], ["O", 0.1038, 0.7435, 0.7656], ["Zr", 0.4181, 0.4922, 0.8933], ["O", 0.0037, 0.5973, 0.6124], ["Zr", 0.2967, 0.7792, 0.4094], ["Zr", 0.8499, 0.0049, 0.5254], ["O", 0.6505, 0.2692, 0.7258], ["O", 0.2734, 0.4004, 0.9747], ["O", 0.6054, 0.7614, 0.2922], ["O", 0.7887, 0.5888, 0.585], ["Zr", 0.9556, 0.2361, 0.6974], ["Zr", 0.2537, 0.3023, 0.6795], ["O", 0.5052, 0.0836, 0.6811], ["O", 0.4078, 0.3765, 0.3881], ["O", 0.1969, 0.469, 0.1942], ["Zr", 0.2576, 0.3003, 0.1346], ["O", 0.1478, 0.6414, 0.0188], ["O", 0.812, 0.6541, 0.366], ["O", 0.544, 0.1214, 0.9674], ["O", 0.4403, 0.3363, 0.1468], ["O", 0.091, 0.9121, 0.0683], ["Zr", 0.8889, 0.6963, 0.7262], ["O", 0.1634, 0.8169, 0.2775], ["Zr", 0.6303, 0.731, 0.8503], ["Zr", 0.3759, 0.0313, 0.5651], ["O", 0.0816, 0.5794, 0.3714], ["O", 0.5857, 0.0496, 0.2058], ["O", 0.564, 0.3894, 0.9225], ["Zr", 0.4541, 0.718, 0.151], ["O", 0.9008, 0.1415, 0.2007], ["O", 0.1286, 0.2006, 0.0448], ["Zr", 0.1345, 0.1319, 0.417], ["O", 0.487, 0.6423, 0.8114], ["O", 0.9595, 0.7316, 0.1635], ["O", 0.7772, 0.0775, 0.9612], ["O", 0.6548, 0.3017, 0.2598], ["O", 0.3946, 0.8876, 0.2707], ["Zr", 0.9781, 0.9299, 0.2203], ["Zr", 0.125, 0.9063, 0.6641], ["Zr", 0.8118, 0.2416, 0.3288], ["O", 0.8407, 0.3422, 0.821], ["O", 0.973, 0.1533, 0.8803], ["O", 0.9382, 0.8688, 0.6358], ["O", 0.2456, 0.5373, 0.7917], ["O", 0.7983, 0.9057, 0.1592], ["O", 0.951, 0.9348, 0.3941], ["O", 0.7355, 0.1403, 0.4582], ["O", 0.7623, 0.3173, 0.0399], ["O", 0.3409, 0.8104, 0.0613], ["O", 0.313, 0.5878, 0.4986], ["Zr", 0.9208, 0.5255, 0.4562], ["Zr", 0.6895, 0.72, 0.4984], ["Mg", 0.6066, 0.4268, 0.1055], ["Zr", 0.1579, 0.1127, 0.881], ["O", 0.4411, 0.8726, 0.4912], ["O", 0.9007, 0.3923, 0.3402], ["O", 0.1924, 0.7676, 0.5594], ["O", 0.968, 0.5952, 0.8741], ["O", 0.8419, 0.0907, 0.6912], ["O", 0.1659, 0.4181, 0.5538], ["Zr", 0.6696, 0.2384, 0.8993], ["Zr", 0.1111, 0.4782, 0.9183], ["O", 0.2091, 0.9749, 0.489], ["O", 0.6306, 0.3826, 0.535], ["Zr", 0.6555, 0.9747, 0.0461], ["O", 0.3406, 0.1325, 0.1991], ["Zr", 0.4749, 0.4694, 0.529], ["Zr", 0.5578, 0.9398, 0.3525], ["O", 0.886, 0.3757, 0.5904], ["O", 0.125, 0.0464, 0.258], ["O", 0.7443, 0.5767, 0.818], ["O", 0.1093, 0.1229, 0.6859]]}, "structure_after_r2scan": {"lattice_angstrom": [[11.176, 0.248, -0.175], [0.248, 10.974, -0.437], [-0.175, -0.437, 10.673]], "sites_fractional": [["Mg", 0.8217, 0.4798, 0.976], ["Zr", 0.1985, 0.3801, 0.3888], ["O", 0.3283, 0.9428, 0.7126], ["O", 0.9464, 0.7946, 0.8997], ["O", 0.4816, 0.6532, 0.4816], ["O", 0.4521, 0.6506, 0.9536], ["O", 0.0896, 0.2546, 0.3252], ["Zr", 0.1298, 0.7949, 0.9416], ["O", 0.7224, 0.8819, 0.4812], ["Zr", 0.499, 0.2351, 0.2851], ["Mg", 0.9333, 0.9753, 0.8517], ["O", 0.1144, 0.9637, 0.8424], ["Zr", 0.1011, 0.608, 0.2167], ["Zr", 0.2529, 0.0081, 0.1413], ["Mg", 0.6, 0.2018, 0.5808], ["Zr", 0.9642, 0.2615, 0.1122], ["O", 0.3063, 0.1729, 0.7538], ["O", 0.995, 0.4445, 0.051], ["O", 0.7251, 0.5497, 0.1194], ["O", 0.1003, 0.3084, 0.8025], ["O", 0.4225, 0.374, 0.693], ["Zr", 0.6998, 0.4431, 0.7109], ["Zr", 0.4559, 0.058, 0.8509], ["O", 0.4853, 0.1289, 0.4401], ["Zr", 0.7502, 0.7096, 0.2023], ["O", 0.6782, 0.7872, 0.7109], ["O", 0.9349, 0.1677, 0.4942], ["Zr", 0.1393, 0.6009, 0.6238], ["O", 0.6432, 0.7762, 0.0481], ["O", 0.3709, 0.6702, 0.2404], ["O", 0.5324, 0.9033, 0.9133], ["O", 0.2574, 0.2158, 0.509], ["O", 0.3135, 0.0957, 0.9749], ["O", 0.1562, 0.7483, 0.7547], ["Zr", 0.44, 0.4774, 0.8656], ["O", 0.968, 0.6533, 0.5763], ["Zr", 0.3298, 0.7879, 0.3952], ["Zr", 0.8549, 0.0006, 0.5516], ["O", 0.6643, 0.268, 0.7357], ["O", 0.2945, 0.3868, 0.9369], ["O", 0.5887, 0.7947, 0.2769], ["O", 0.7545, 0.589, 0.6], ["Zr", 0.9533, 0.275, 0.669], ["Zr", 0.2464, 0.3325, 0.68], ["O", 0.5219, 0.0804, 0.6816], ["O", 0.3974, 0.3729, 0.3795], ["O", 0.2136, 0.441, 0.2085], ["Zr", 0.2989, 0.3076, 0.1002], ["O", 0.1478, 0.6328, 0.0277], ["O", 0.7592, 0.643, 0.3806], ["O", 0.5913, 0.1364, 0.9525], ["O", 0.4723, 0.3349, 0.1257], ["O", 0.0753, 0.9256, 0.0755], ["Zr", 0.8753, 0.71, 0.7416], ["O", 0.1521, 0.7706, 0.2823], ["Zr", 0.6, 0.7174, 0.858], ["Zr", 0.3719, 0.0619, 0.5713], ["O", 0.0765, 0.5358, 0.3893], ["O", 0.5842, 0.0561, 0.2075], ["O", 0.6004, 0.4272, 0.9157], ["Zr", 0.4433, 0.7665, 0.1234], ["O", 0.8873, 0.1467, 0.2212], ["O", 0.1401, 0.2119, 0.0623], ["Zr", 0.105, 0.1108, 0.44], ["O", 0.537, 0.5718, 0.7261], ["O", 0.9409, 0.7015, 0.2075], ["O", 0.7831, 0.0127, 0.9295], ["O", 0.6591, 0.3039, 0.2747], ["O", 0.3746, 0.9137, 0.2505], ["Zr", 0.9912, 0.8919, 0.2361], ["Zr", 0.1657, 0.9005, 0.653], ["Zr", 0.8114, 0.2471, 0.3625], ["O", 0.8518, 0.3702, 0.8086], ["O", 0.9611, 0.1603, 0.9325], ["O", 0.9193, 0.881, 0.6764], ["O", 0.2314, 0.5154, 0.7708], ["O", 0.8061, 0.8991, 0.1829], ["O", 0.9818, 0.9456, 0.4248], ["O", 0.7143, 0.1095, 0.4565], ["O", 0.792, 0.3066, 0.0383], ["O", 0.2968, 0.848, 0.0277], ["O", 0.2724, 0.4841, 0.5436], ["Zr", 0.8839, 0.5242, 0.4553], ["Zr", 0.6454, 0.7246, 0.5226], ["Mg", 0.6406, 0.39, 0.1093], ["Zr", 0.153, 0.1392, 0.8721], ["O", 0.4677, 0.8957, 0.4858], ["O", 0.884, 0.3969, 0.3057], ["O", 0.2223, 0.7363, 0.5331], ["O", 0.0027, 0.5683, 0.7899], ["O", 0.8533, 0.1221, 0.7118], ["O", 0.0831, 0.381, 0.5784], ["Zr", 0.7583, 0.196, 0.8779], ["Zr", 0.1051, 0.4831, 0.9086], ["O", 0.235, 0.9623, 0.4829], ["O", 0.6048, 0.3801, 0.538], ["Zr", 0.6712, 0.9706, 0.052], ["O", 0.3343, 0.1689, 0.2177], ["Zr", 0.4565, 0.4819, 0.5356], ["Zr", 0.5898, 0.9689, 0.3725], ["O", 0.8374, 0.3751, 0.5554], ["O", 0.1297, 0.0216, 0.2737], ["O", 0.7561, 0.6075, 0.8525], ["O", 0.094, 0.0932, 0.6496]]}, "run_times": ["r²SCAN and HSE06 on the channel's crystal in our DFT code (8 atoms): 8 s on 16 vCPUs (Intel Xeon).", "melt, quench and vibrations of the glass with PET-MAD, 6 runs (104 atoms): 2,527 to 2,628 s each on 4 vCPUs (AMD EPYC).", "r²SCAN relaxation of the glass in our DFT code, 6 runs (104 atoms): 164 to 568 s each on 16 vCPUs (AMD EPYC).", "levels of the glass in our DFT code, once with HSE06 and twice with dielectric-dependent PBE0, 6 runs (104 atoms): 197 to 679 s each on 16 vCPUs (AMD EPYC, Intel Xeon).", "melt and quench of the insulator on the channel with PET-MAD, 10 runs (273 atoms): 1,093 to 2,692 s each on 16 vCPUs (AMD EPYC).", "r²SCAN relaxation of the stack in our DFT code, 10 runs (369 atoms): 146 to 376 s each on 16 vCPUs (AMD EPYC, Intel Xeon)."]}